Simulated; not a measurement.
{"formula": "CoRh2IrO8", "space_group": "P2/m", "property": "orbital make-up of the electronic states", "method": {"name": "r²SCAN+U (U = 2.3 eV on Co), with Löwdin's projections of the states", "program": "our DFT code", "known_error": "In our tests on eleven compounds of Cr to Ni, VASP's U, which acts on other orbitals than our DFT code's, gave the d states 1 to 9 points more of the valence edge, in one made the lowest empty state another band's, and moved the d states' centre up by up to 0.4 eV and the anion's p down by up to 0.6 in the five where those were compared, while another choice of orbitals often changes a share by 10 to 60% of itself."}, "notes": ["Our DFT code projects the states on free atoms' orbitals, made orthogonal by Löwdin's method, and our own script averages over energy, so counts and shares are approximate.", "A shell's centre is the mean energy of the middle 80% of its filled states, over all its element's atoms, and its marks are the means around their 10% and 90% points. Its count includes its share of the bonds, so a formally empty shell has one too.", "What a shell has below the lowest energy that is counted, as in the 2s bands of N, O and F, is left out, so its count can be short.", "Energies are from the Fermi level, and states are counted down to −12 eV. A shell may have gaps between its marks, so its centre is a mean and needn't be a level. Weight in a distant band can pull a mark far out, and the centre too.", "The U lowers the filled states of the shell that it acts on and raises the empty ones, so these figures depend on its size.", "Densities of states are of both spins, and are converged to about 5%, except beside narrow peaks and in dips. Those at the Fermi level are averaged over about 0.1 eV, so beside a steep edge they take in its tail.", "The rest of the states lies in shells that aren't named, such as most elements' outer s, or in no orbital, as between the atoms. Most metals' empty p shells aren't projected on, so their neighbours' counts and shares take in part of that weight.", "These states are calculated without spin–orbit coupling, which would split Ir 5d.", "The remaining notes are on the crystal's structure and ground state.", "r²SCAN+U can choose the wrong magnetic order, or give one to a crystal that really has none."], "caution": "The crystal's structure or ground state is in some doubt; see the notes after the results.", "structure": {"cell": {"a": 4.442, "b": 6.079, "c": 4.457, "beta": 90.07}, "sites": [["Co", "1a", 0, 0, 0], ["Rh", "2l", 0.5, 0.2452, 0.5], ["Ir", "1b", 0, 0.5, 0], ["O", "2m", 0.298, 0, 0.6964], ["O", "2n", 0.3006, 0.5, 0.6958], ["O", "4o", 0.1913, 0.2446, 0.1877]], "relaxed_in": "r²SCAN+U (U = 2.3 eV on Co)", "starting_structure": "a calculated one from the Alexandria database"}, "values": {"filled_shells": {"Co 3d": {"electrons_per_atom": 7.1, "centre_eV": -3.27, "lower_mark_eV": -6.2, "upper_mark_eV": -1.5}, "Rh 4d": {"electrons_per_atom": 7.0, "centre_eV": -3.61, "lower_mark_eV": -7.5, "upper_mark_eV": -0.8}, "Ir 5d": {"electrons_per_atom": 6.4, "centre_eV": -4.44, "lower_mark_eV": -8.0, "upper_mark_eV": -0.9}, "O 2p": {"electrons_per_atom": 4.8, "centre_eV": -4.64, "lower_mark_eV": -7.6, "upper_mark_eV": -1.3}}, "states_at_the_fermi_level_per_eV_per_atom": 0.41, "mean_states_per_eV_per_atom_in_ranges_from_the_fermi_level": {"−1.5 to 0 eV": 0.55, "−0.3 to 0 eV": 0.36, "0 to 0.3 eV": 0.52, "0 to 1.5 eV": 0.29}, "shares_at_the_fermi_level_percent": {"O 2p": 50, "Rh 4d": 28, "Ir 5d": 16, "Co 3d": 4, "the rest": 2}, "states_at_the_fermi_level_per_eV_per_atom_of_its_element": {"Co 3d": 0.19, "Rh 4d": 0.7, "Ir 5d": 0.8, "O 2p": 0.3}}, "ground_state": {"method": "r²SCAN+U", "program": "our DFT code", "energy_above_hull_meV_per_atom": 14, "magnetic_order": "ferrimagnetic"}, "notes_on_the_results": {"notes": ["Within 1.5 eV of the Fermi level the density of states, per eV and atom and averaged over about 0.1 eV, is highest (1.09) at the lower end of that range. Within 1.5 eV of the Fermi level it is lowest (0.026) at +0.95 eV.", "The remaining notes are on the crystal's structure and ground state.", "The crystal's structure is within 0.1 Å of space group Cmmm.", "The crystal's relaxation began in space group Cmmm with 12 atoms in the primitive cell, and didn't keep that symmetry.", "The crystal comes out as a metal with its U, which suits insulators: a U favours moments, and an order of charges or orbitals that would open a gap can be missed."]}, "run_times": {"this_property": ["Our DFT code, r²SCAN+U single point with density of states (12 atoms, 384 k-points, 2,475-point k-mesh for the density of states, spin-polarised): 4.4 min on 16 vCPUs (AMD EPYC)."]}}